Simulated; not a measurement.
{"formula": "Ba3Al3Si2", "space_group": "Cmcm", "property": "Bader charges", "method": {"name": "r²SCAN, with Bader's analysis of the density", "program": "our DFT code", "known_error": "In our tests on over 100 crystals, our DFT code's and VASP's mean charges of an element differed by 0.01 e in the median, and by about 0.3 e at most, in perchlorates, where our DFT code's match a calculation with all the electrons."}, "notes": ["Sites are numbered by element in the order of the structure's list, and are given only where an element's atoms differ by 0.05 e or more.", "A Bader charge is not an oxidation state: in a salt it's usually smaller, and in an alloy it also counts how the atoms share the space.", "Our own script averages the atoms' charges, and gives any maximum of the density on a bond between two like atoms of a non-metal or metalloid to those atoms.", "Electrons between the atoms, as in an electride, count as an atom's unless the density has a maximum there."], "structure": {"cell": {"a": 4.313, "b": 13.043, "c": 16.997}, "sites": [["Ba", "4c", 0, 0.0148, 0.25], ["Ba", "8f", 0, 0.3325, 0.0943], ["Al", "4c", 0, 0.7306, 0.25], ["Al", "8f", 0, 0.0656, 0.0555], ["Si", "8f", 0, 0.3751, 0.6193]], "relaxed_in": "r²SCAN", "starting_structure": "a calculated one from the Alexandria database"}, "values": {"mean_charges_e": {"Ba": 1.14, "Al": 0.33, "Si": -2.21}, "charges_of_unlike_sites_e": {"Ba1": 1.09, "Ba2": 1.17, "Al1": 0.03, "Al2": 0.48}, "mean_basin_volumes_Å3": {"Ba": 30.3, "Al": 24.0, "Si": 38.1}}, "ground_state": {"method": "r²SCAN", "program": "our DFT code", "energy_above_hull_meV_per_atom": 46, "magnetic_order": "none"}, "run_times": {"this_property": ["Our DFT code, r²SCAN single point with Bader charges (16 atoms, 192 k-points): 13 s on 16 vCPUs (AMD EPYC)."]}}